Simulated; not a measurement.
{"formula": "Cs2PdRh2S4", "space_group": "Fmmm", "property": "relaxed structure and formation energy", "method": {"name": "r²SCAN+rVV10", "program": "dft"}, "notes": ["A learned potential took the relaxation's first steps, and DFT finished it. No distortion of lower symmetry was looked for, except any that an order of spins or orbitals brings, so the crystal may be unstable against one.", "The hull is built from a list of measured and predicted phases of these elements, in the same method. Most of those were relaxed by a learned potential and then loosely by DFT, which in a few left the potential's cell as it was.", "In our tests the cohesive energies of 22 transition metals missed by 0.4 eV per atom on average, and a compound carries its elements' errors in proportion.", "The formation energy is relative to bcc Cs, fcc Pd (ferromagnetic in r²SCAN+rVV10, unlike the real metal; the moments lower that metal by about 10 meV per Pd atom), fcc Rh and orthorhombic S₈.", "Our list of phases has no other structure of this formula, so none was compared.", "Its gap is called direct or indirect in the zone of the magnetic cell, which is twice as large as the crystal's primitive cell and folds its bands.", "The calculation leaves out spin–orbit coupling, which is strong on Rh, and can change or remove the moments, and with them the order and any gap.", "r²SCAN+rVV10 can choose the wrong magnetic order, or give one to a crystal that really has none."], "caution": "Some of these results are doubtful; see the notes after them.", "values": {"formation_energy_eV_per_atom": -0.839, "energy_above_hull_meV_per_atom": 28, "cohesive_energy_eV_per_atom": 4.17, "band_gap_eV": 0.23, "gap_is_direct": false, "least_direct_gap_eV": 0.25, "density_g_per_cm3": 5.13, "volume_Å3_per_atom": 25.4, "magnetic_order": "antiferromagnetic", "kind_of_order_is_decided_in_this_method": false, "net_moment_μB_per_formula_unit": 0.0, "dimensions_of_bonding": 3, "is_polar": false, "nearest_neighbours_Å": {"Rh–S": 2.33, "Pd–S": 2.35, "Cs–S": 3.59}, "neighbours": {"Cs": "8 S (4 at 3.59, 2 at 3.60 and 2 at 3.73 Å)", "Pd": "4 S at 2.35 Å and 4 Rh at 3.05 Å [PdS₄ square, angles 82 to 98°]", "Rh": "4 S at 2.33 Å, 2 Rh at 3.02 Å and 2 Pd at 3.05 Å [RhS₄ square, angles 83 to 97°]", "S": "2 Rh at 2.33 Å, 1 Pd at 2.35 Å and 4 Cs (2 at 3.59, 1 at 3.60 and 1 at 3.73 Å)"}, "shortest_distances_of_other_pairs_Å": {"Cs–Pd": 3.81, "Cs–Rh": 3.83, "Cs–Cs": 3.93}, "lowest_mixture_of_other_formulas": [{"formula": "Cs2Rh3S4", "space_group": "Fmmm", "share_of_atoms": 0.667, "formation_energy_eV_per_atom": -0.853, "structure_is_from": "Alexandria"}, {"formula": "Cs2Pd3S4", "space_group": "Fmmm", "share_of_atoms": 0.333, "formation_energy_eV_per_atom": -0.896, "structure_is_from": "the Materials Project"}], "energy_above_that_mixture_meV_per_atom": 28}, "structure": {"cell": {"a": 6.044, "b": 10.585, "c": 14.293}, "sites": [["Cs", "8i", 0, 0, 0.3379], ["Pd", "4a", 0, 0, 0], ["Rh", "8e", 0.25, 0.25, 0], ["S", "16m", 0, 0.1674, 0.1085]], "relaxed_in": "r²SCAN+rVV10", "before_relaxation": {"source": "a calculated one from the Open Quantum Materials Database", "space_group": "Fmmm", "cell": {"a": 5.959, "b": 10.868, "c": 14.923}, "sites": [["Cs", "8i", 0, 0, 0.3413], ["Pd", "4a", 0, 0, 0], ["Rh", "8e", 0.25, 0.25, 0], ["S", "16m", 0, 0.1642, 0.1047]]}}, "notes_on_the_results": {"notes": ["Through its 4 S, Pd shares edges with 4 Rh. Through its 4 S, Rh shares edges with 2 Pd and 2 Rh. That count leaves out Cs.", "The magnetic order is undecided, since the lowest states are too close to rank with confidence.", "Calculated moments can open a gap as narrow as this crystal's in one that is really a metal, as r²SCAN's do in TaSe₂, though a real gap may also be wider."], "on_the_method": {"known_error": "On compounds with a large volume per atom in our tests, it missed measured formation enthalpies by 0.06 eV per atom and volumes by 1.7% on average. Its competing phases and elements may have used any of our builds. Put on one zero, their energies agreed within 0.13 meV per atom in nine of ten, but about one magnetic run in fifty ended in another state."}}, "run_times": {"relaxation_and_ground_state": ["The learned potential PET-MAD, first guess at the structure, which DFT may not use (9 atoms): 15 s on 4 vCPUs (AMD EPYC).", "r²SCAN+rVV10 single point, 6 runs (9 atoms): from 9 s (5×5×5 k-mesh, light settings) to 25 s (100 k-points, spin-polarised, light settings) on 4 vCPUs (Intel Xeon), summing to 1.7 min.", "r²SCAN+rVV10 single point, 15 runs (spin-polarised): from 5 s (9 atoms, 5×5×5 k-mesh, light settings) to 39 s (18 atoms, 108 k-points) on 16 vCPUs, summing to 4.2 min.", "r²SCAN+rVV10 relaxation, 2 runs (spin-polarised, 6 steps): 16 s (9 atoms, 160 k-points) and 36 s (18 atoms, 60 k-points) on 16 vCPUs (Intel Xeon).", "r²SCAN+rVV10 single point with band energies, 2 runs (18 atoms, 108 k-points, spin-polarised): 26 s (bands at 29 k-points) and 69 s (bands at 74 k-points) on 16 vCPUs (Intel Xeon).", "Together these used 1.9 vCPU-hours."]}}